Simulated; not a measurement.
{"material": "amorphous As₂₉Ge₁₅Se₅₆", "family": "infrared chalcogenide glasses", "design": {"base": "Se", "second": "Ge", "second_percent": 15, "third": "As", "third_percent": 29, "fourth": null, "fourth_percent": 0}, "nominal_atomic_percent": {"As": 29.0, "Ge": 15.0, "Se": 56.0}, "method": "One cell of this glass, which learned potentials quenched from the melt and DFT then relaxed. One cell's values scatter about the glass's. The melts were cooled under a load, which was chosen to bring six trial glasses near their measured densities. So fast a quench leaves more disorder than a real glass has, and the composition may really crystallise or unmix. VASP then calculated the cells in r²SCAN+rVV10 at one k-point, without spin. A cell counts as relaxed if no force is over 0.15 eV/Å. A learned potential proposes how the ions follow a strain or a field, and directions in which it slides are pinned. That can leave one cell's modulus a fifth too high. The moduli are Voigt's averages, an upper bound. Neighbours are counted within 0.4 Å of the sum of their covalent radii but not across four-membered rings, and their means are over the atoms. The mean bond length averages each kind of bond's median. The formation energy is from the elements' crystals and molecules, whose runs had their own cutoff and k-meshes, with no correction. The electrons' responses are plain r²SCAN's. The spectrum is of independent electrons on a finer mesh, with the empty bands raised by HSE06's shift. Tauc's line is fitted where α is 100,000 to 400,000 per cm. The index is at 1550 nm, from that spectrum alone. The index leaves out the defects' absorption, below the Tauc gap or under 0.25 eV in r²SCAN. A nearly gapless cell's index can be a fifth from the others'.", "check_against_measurements": {"summary": "Against measurements on chalcogenide films and glasses, this method's mean error, and its root-mean-square error in a change, were: density 3% low and 4% (32 cases, and 1 with no value); Young's modulus 14% low and 20% (32 cases); index 7% high and 11% (18 cases); dielectric constant κ 4% high and 24% (8 cases, and 2 with no value); Tauc gap 22% low and 29% (27 cases). Over amorphous materials of all sorts, they were 1% high and 2% for 50 bond lengths, and 1% high and 13% for 53 coordination numbers. Between like materials the Tauc gap did no better than predicting no change. There were too few cases to judge dielectric constant κ. No formation energy or thermal conductivity was compared.", "properties": {"density": {"bar": "met", "least_change_taken_as_resolved": "10%"}, "Young's modulus": {"bar": "missed, with an error in a change of 20%, against a bar of 13% and 44% for predicting no change", "least_change_taken_as_resolved": "22%"}, "refractive index": {"bar": "missed, with an error in a change of 11%, against a bar of 3.5% and 22% for predicting no change", "least_change_taken_as_resolved": "13%"}, "mean bond length": {"bar": "missed, with an error in a change of 2.7% among films, against a bar of 2% and 22% for predicting no change", "least_change_taken_as_resolved": "4%"}, "mean coordination number": {"bar": "missed, with an error in a change of 13% (15% among films), against a bar of 10% and 69% for predicting no change", "least_change_taken_as_resolved": "17%"}}, "failed": {"Tauc gap, between like materials": "an error in a change of 29%, against a bar of 9% and 24% for predicting no change"}}, "atoms_in_the_cell": {"As": 28, "Ge": 15, "Se": 55}, "density_g_per_cm3": 4.344, "youngs_modulus_gpa": 16.521, "mean_coordination": 2.592, "mean_bond_length_angstrom": 2.416, "formation_energy_ev_per_atom": -0.113, "static_dielectric_constant": 10.201, "refractive_index": 2.732, "tauc_gap_ev": 1.516, "bulk_modulus_gpa": 13.35, "shear_modulus_gpa": 6.385, "electronic_dielectric_constant": 7.053, "hse06_gap_between_levels_at_gamma_ev": 1.618, "failures": [], "structure_from_the_learned_potential": {"cubic_cell_side_angstrom": 14.243, "positions_angstrom": {"As": [[4.796, 5.256, 13.431], [11.729, 10.387, 9.503], [10.752, 1.651, 10.032], [0.311, 13.544, 10.532], [13.4, 11.329, 7.893], [9.132, 0.028, 10.917], [4.559, 8.224, 1.149], [8.393, 5.629, 0.646], [10.608, 6.746, 0.787], [1.192, 2.075, 6.874], [11.784, 9.007, 12.541], [10.085, 0.384, 13.206], [9.346, 10.408, 7.065], [11.671, 2.126, 12.304], [9.951, 1.929, 5.703], [10.981, 8.733, 7.845], [6.737, 10.589, 4.729], [7.575, 8.453, 13.301], [7.881, 2.348, 4.412], [9.581, 13.009, 2.192], [0.145, 11.782, 12.371], [10.519, 4.039, 6.885], [6.752, 13.458, 14.007], [3.234, 7.865, 7.605], [9.971, 3.99, 10.345], [10.921, 11.278, 5.361], [5.167, 12.642, 2.794], [7.885, 9.301, 10.088]], "Ge": [[7.317, 2.423, 7.917], [8.783, 4.455, 3.561], [0.194, 6.197, 2.763], [14.171, 2.736, 9.88], [12.595, 12.943, 0.814], [2.23, 4.113, 0.524], [0.98, 2.668, 3.403], [5.034, 10.82, 8.217], [2.309, 5.367, 5.479], [3.556, 10.821, 3.342], [3.244, 11.917, 10.489], [1.19, 5.385, 8.98], [12.362, 9.279, 1.712], [2.297, 13.744, 5.026], [7.346, 1.646, 11.386]], "Se": [[10.218, 5.582, 5.14], [0.3, 5.482, 6.789], [9.16, 12.949, 4.543], [13.473, 4.22, 3.739], [12.765, 7.727, 3.475], [5.595, 11.83, 10.313], [2.47, 7.151, 9.815], [13.998, 1.343, 11.923], [9.649, 3.688, 1.485], [6.117, 12.097, 6.558], [3.019, 3.325, 4.441], [8.909, 0.737, 7.493], [4.794, 9.158, 4.534], [11.243, 12.511, 13.11], [8.169, 8.889, 5.62], [4.17, 5.744, 6.844], [8.314, 3.753, 12.005], [10.849, 6.76, 12.635], [4.176, 0.305, 3.86], [2.623, 9.659, 1.493], [10.049, 9.074, 1.25], [2.594, 14.197, 10.785], [4.329, 4.629, 1.487], [0.566, 13.234, 0.033], [2.226, 3.146, 9.182], [2.653, 11.034, 8.342], [1.355, 2.008, 1.193], [11.454, 0.421, 1.989], [7.44, 6.246, 2.787], [0.188, 0.743, 4.58], [5.782, 1.915, 9.584], [5.807, 1.245, 13.121], [13.693, 8.862, 14.058], [11.815, 12.898, 6.892], [13.218, 8.83, 10.603], [2.467, 0.097, 7.317], [7.729, 0.262, 1.726], [4.498, 12.99, 0.545], [2.327, 10.761, 12.309], [2.927, 3.96, 12.522], [8.713, 10.239, 12.184], [3.703, 7.416, 13.291], [13.527, 4.963, 10.369], [13.302, 1.637, 7.975], [6.213, 3.085, 5.961], [12.731, 11.412, 2.638], [1.708, 11.501, 4.693], [0.589, 5.851, 0.465], [2.186, 7.001, 3.802], [6.137, 9.896, 0.335], [8.535, 4.483, 8.361], [13.289, 9.661, 6.267], [9.459, 7.621, 9.485], [6.298, 7.94, 11.307], [5.486, 8.489, 8.112]]}}, "structure_relaxed_by_dft": {"cubic_cell_side_angstrom": 14.225, "positions_angstrom": {"As": [[4.631, 5.199, 13.525], [11.713, 10.22, 9.475], [10.602, 2.138, 10.223], [0.612, 13.676, 10.471], [13.494, 11.296, 8.047], [9.265, 0.151, 10.792], [4.553, 8.271, 1.143], [8.58, 5.589, 0.485], [10.691, 6.813, 0.93], [0.992, 2.133, 6.889], [11.937, 9.0, 12.599], [9.9, 0.547, 13.203], [9.466, 10.323, 6.972], [11.263, 2.573, 12.629], [10.098, 2.27, 5.869], [11.08, 8.576, 7.735], [6.812, 10.682, 4.644], [7.481, 8.083, 13.226], [8.164, 2.308, 4.298], [9.696, 13.114, 2.215], [0.304, 11.896, 12.291], [10.097, 4.425, 7.157], [6.98, 13.17, 14.135], [3.41, 7.719, 7.615], [9.64, 4.023, 11.45], [11.143, 11.253, 5.374], [5.03, 12.851, 3.052], [7.98, 8.961, 10.001]], "Ge": [[7.208, 2.323, 7.678], [8.789, 4.586, 3.581], [0.104, 6.352, 2.825], [14.159, 2.698, 10.022], [12.641, 13.141, 0.661], [1.965, 4.154, 0.581], [0.65, 2.787, 3.469], [5.246, 10.689, 8.159], [2.25, 5.391, 5.488], [3.502, 10.895, 3.441], [3.484, 11.836, 10.422], [1.236, 5.364, 9.033], [12.394, 9.509, 1.728], [1.938, 13.8, 4.884], [7.142, 1.312, 11.125]], "Se": [[10.081, 5.806, 5.218], [0.303, 5.629, 6.877], [9.418, 13.045, 4.587], [13.263, 4.464, 3.885], [12.783, 8.012, 3.538], [5.826, 11.532, 10.322], [2.766, 6.949, 9.853], [0.045, 1.296, 11.916], [9.879, 3.778, 1.585], [6.358, 12.08, 6.6], [2.766, 3.302, 4.453], [9.103, 0.885, 7.507], [4.845, 9.254, 4.541], [11.367, 12.835, 12.88], [8.302, 8.94, 5.381], [4.239, 5.609, 6.714], [7.429, 3.46, 12.085], [11.306, 6.679, 12.805], [3.376, 0.355, 3.179], [2.663, 9.75, 1.51], [10.119, 9.192, 1.136], [2.949, 14.113, 10.655], [4.08, 4.549, 1.58], [0.718, 13.243, 0.043], [2.178, 3.094, 9.101], [2.873, 10.944, 8.28], [0.874, 2.144, 1.225], [11.471, 0.642, 1.829], [7.346, 6.162, 2.505], [14.048, 0.843, 4.641], [5.688, 1.384, 9.212], [5.663, 0.431, 12.786], [13.851, 9.153, 14.143], [11.992, 12.884, 6.943], [13.261, 8.742, 10.597], [2.4, 0.175, 7.134], [7.687, 0.267, 1.82], [4.767, 12.511, 0.719], [2.405, 10.745, 12.227], [2.778, 3.924, 12.587], [8.841, 9.742, 12.173], [3.587, 7.389, 13.35], [13.604, 4.971, 10.487], [13.15, 1.699, 8.126], [6.142, 2.184, 5.56], [12.566, 11.704, 2.579], [1.57, 11.467, 4.739], [0.421, 5.981, 0.515], [2.152, 7.056, 3.832], [6.142, 9.79, 0.069], [7.885, 4.546, 8.137], [13.44, 9.686, 6.356], [9.567, 7.335, 9.287], [6.356, 7.583, 11.141], [5.708, 8.356, 7.925]]}}, "run_times": ["melt and quench on a learned NEP in LAMMPS, and an anneal on PET-MAD-S 1.6, 6 runs (98 to 102 atoms): 907 to 1,122 s each on 4 vCPUs (AMD EPYC).", "r²SCAN+rVV10 relaxation in VASP, 6 runs (98 to 102 atoms): 944 to 2,457 s each on 16 vCPUs (AMD EPYC).", "r²SCAN response to a field in VASP, 4 runs (98 to 102 atoms): 825 to 2,356 s each on 16 vCPUs (AMD EPYC, Intel Xeon).", "r²SCAN+rVV10 force constants in VASP, 4 runs (98 to 102 atoms): 440 to 647 s each on 16 vCPUs (AMD EPYC).", "r²SCAN+rVV10 elastic constants in VASP, 6 runs (98 to 102 atoms): 683 to 1,342 s each on 16 vCPUs (AMD EPYC).", "HSE06 levels in VASP, 4 runs (98 to 102 atoms): 202 to 253 s each on 16 vCPUs (AMD EPYC).", "r²SCAN optical spectrum in VASP, 4 runs (98 to 102 atoms): 419 to 644 s each on 16 vCPUs (AMD EPYC, Intel Xeon)."]}